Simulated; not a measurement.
{"formula": "Rb4Se5S3", "space_group": "C2/m", "property": "relaxed structure and formation energy", "method": {"name": "r²SCAN+rVV10", "program": "dft"}, "notes": ["The hull is built from a list of measured and predicted phases of these elements, in the same method. Most of those were relaxed by a learned potential and then loosely by DFT, which in a few left the potential's cell as it was.", "The states at the Fermi level are averaged over about 0.1 eV.", "A label such as Rb1 counts that element's sites, in the structure's order.", "The formation energy is relative to bcc Rb, trigonal Se and orthorhombic S₈.", "Our list of phases has no other structure of this formula, so none was compared."], "values": {"formation_energy_eV_per_atom": -0.711, "energy_above_hull_meV_per_atom": 117, "cohesive_energy_eV_per_atom": 2.88, "band_gap_eV": 0.0, "states_at_fermi_level_per_eV_per_atom": 0.28, "unenhanced_sommerfeld_coefficient_mJ_per_K2_per_mol_of_atoms": 0.66, "density_g_per_cm3": 3.44, "volume_Å3_per_atom": 33.5, "magnetic_order": "none", "dimensions_of_bonding": 3, "is_polar": false, "nearest_neighbours_Å": {"Se–S": 2.2, "Se–Se": 2.36, "Rb–S": 3.19}, "neighbours": {"Rb1": "5 S (2 at 3.36, 1 at 3.40 and 2 at 4.12 Å) and 5 Se (1 at 3.39, 2 at 3.58 and 2 at 3.68 Å) [1 more Se at 4.27 Å]", "Rb2": "3 S (1 at 3.19 and 2 at 3.47 Å) and 9 Se at 3.53 to 4.23 Å", "Se1": "2 S at 2.34 Å (180° apart) and 6 Rb (2 at 3.39 and 4 at 3.96 Å)", "Se2": "1 S at 2.20 Å, 1 Se at 2.36 Å (S–Se–Se 117°) and 4 Rb (2 at 3.53 and 2 at 3.68 Å)", "Se3": "1 Se at 2.36 Å and 6 Rb at 3.58 to 4.27 Å", "S1": "2 Se at 2.34 Å (180° apart) and 6 Rb (2 at 3.19 and 4 at 4.12 Å)", "S2": "1 Se at 2.20 Å and 5 Rb (2 at 3.36, 1 at 3.40 and 2 at 3.47 Å)"}, "lowest_mixture_of_other_formulas": [{"formula": "Rb2Se3", "space_group": "Cmc2_1", "share_of_atoms": 0.417, "formation_energy_eV_per_atom": -0.967, "structure_is_from": "the Materials Project"}, {"formula": "Rb2S5", "space_group": "P2_12_12_1", "share_of_atoms": 0.35, "formation_energy_eV_per_atom": -0.74, "structure_is_from": "the Materials Project"}, {"formula": "Rb2Se5", "space_group": "P2_12_12_1", "share_of_atoms": 0.233, "formation_energy_eV_per_atom": -0.71, "structure_is_from": "the Materials Project"}], "energy_above_that_mixture_meV_per_atom": 117}, "structure": {"cell": {"a": 18.636, "b": 4.69, "c": 11.226, "beta": 124.97}, "sites": [["Rb", "4i", 0.2199, 0, 0.1696], ["Rb", "4i", 0.4807, 0, 0.6986], ["Se", "2a", 0, 0, 0], ["Se", "4i", 0.1033, 0, 0.5861], ["Se", "4i", 0.2137, 0, 0.5441], ["S", "2b", 0, 0.5, 0], ["S", "4i", 0.1456, 0, 0.8137]], "relaxed_in": "r²SCAN+rVV10", "before_relaxation": {"source": "a calculated one from the Alexandria database", "space_group": "C2/m", "cell": {"a": 19.073, "b": 4.797, "c": 11.639, "beta": 124.29}, "sites": [["Rb", "4i", 0.2196, 0, 0.1861], ["Rb", "4i", 0.4937, 0, 0.7146], ["Se", "2a", 0, 0, 0], ["Se", "4i", 0.1019, 0, 0.5733], ["Se", "4i", 0.211, 0, 0.5314], ["S", "2b", 0, 0.5, 0], ["S", "4i", 0.1484, 0, 0.7964]]}}, "notes_on_the_results": {"notes": ["DFT reaches this structure both by itself and after a learned potential has taken the relaxation's first steps. No distortion of lower symmetry was looked for, except any that an order of spins or orbitals brings, so the crystal may be unstable against one.", "No lower state came from starting with parallel or opposed spins. The first, coarse run had moments, which died in the relaxation.", "Its electrons could fill whole bands, but these overlap the next by at least 0.81 eV."], "on_the_method": {"known_error": "On compounds with a large volume per atom in our tests, it missed measured formation enthalpies by 0.06 eV per atom and volumes by 1.7% on average. Its competing phases and elements may have used any of our builds. Put on one zero, their energies agreed within 0.13 meV per atom in nine of ten, but about one magnetic run in fifty ended in another state."}}, "run_times": {"relaxation_and_ground_state": ["The learned potential PET-MAD, first guess at the structure, which DFT may not use (12 atoms): 12 s on 4 vCPUs (AMD EPYC).", "r²SCAN+rVV10 single point, 2 runs (12 atoms, 24 k-points, spin-polarised): 40 to 50 s each on 4 vCPUs (Intel Xeon).", "r²SCAN+rVV10 single point, 7 runs: from 14 s (12 atoms, 96 k-points, spin-polarised, light settings) to 76 s (24 atoms, 48 k-points, spin-polarised, light settings) on 16 vCPUs (Intel Xeon), summing to 3.7 min.", "r²SCAN+rVV10 relaxation, 5 runs (12 atoms, spin-polarised): from 29 s (40 k-points, 7 steps) to 69 s (96 k-points, 5 steps) on 16 vCPUs (Intel Xeon), summing to 4.3 min.", "r²SCAN+rVV10 single point with band energies (12 atoms, 120 k-points, bands at 178 k-points): 27 s on 16 vCPUs (Intel Xeon).", "Together these used 2.4 vCPU-hours."]}}